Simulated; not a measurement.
{"formula": "Na3As", "space_group": "P6_3/mmc", "property": "doping limits", "method": {"name": "r²SCAN supercells of the charged native defects, at one k-point, corrected for their size, and set against HSE06's band edges", "program": "VASP 6.6.1, with our DFT code for the band edges and the permittivity, and pydefect 0.10.1 for the correction", "known_error": "Where two crystals' limits differed by 0.75 eV or more, the one with the lower value had reached the higher measured carrier density in 26 of 26 p-type pairs, mostly against three oxides, and 36 of 47 n-type ones, and in wide gaps the limits can be too hopeful by 0.7 eV or more."}, "notes": ["The limits are from vacancies of Na and As; interstitial Na and As; the antisites As on Na and Na on As. Net charges are in brackets, with any spin. With its electrons paired, each is taken at its usual charges, or, if it has none, at growing charges of both signs, up to one that is too great for it, and beyond 4 only as far as its ions' full charges lead. Unpaired electrons are tried where one of those states has a level for them. A listed state needn't be the defect's stable one anywhere in the gap, and at a high charge may include carriers that the host traps beside it. The supercell has 48 atoms, and its images lie 10.1 Å apart. There, at one mean-value k-point, away from Γ, VASP relaxed 74 defect structures with PBEsol, and then, with r²SCAN, each defect's best at each charge that it held. A relaxation stops, often at its first step in the second functional, once it is predicted to gain under 4 meV more in the first or 8 meV in the second, and that gain is counted. One that runs out of steps may have up to 50 meV left. The size correction (after Kumagai and Oba) uses a static permittivity of 12.2 to 13.4 by axis.", "A limit is the Fermi level at which the first of these native defects costs nothing, and says nothing of whether a dopant dissolves or is shallow."], "values": {"host_band_gap_eV": 0.74, "p_type_limit_above_valence_band_eV": null, "n_type_limit_below_conduction_band_eV": -0.93, "growth_for_these_limits": "the best for each doping"}, "structure": {"cell": {"a": 5.04, "c": 8.976}, "sites": [["Na", "2b", 0, 0, 0.25], ["Na", "4f", "1/3", "2/3", 0.5808], ["As", "2c", "1/3", "2/3", 0.25]], "relaxed_in": "r²SCAN", "starting_structure": "a calculated one from the Materials Project"}, "ground_state": {"method": "r²SCAN", "program": "our DFT code", "energy_above_hull_meV_per_atom": 0, "magnetic_order": "none"}, "notes_on_the_results": {"notes": ["Aligned by the mean electrostatic potential, HSE06's valence-band top lies 0.23 eV below r²SCAN's, and its conduction-band bottom 0.18 eV below r²SCAN's, whose gap is 0.69 eV with the supercell's settings. The chemical potentials are bounded by the crystal's competing phases, calculated in our DFT code with r²SCAN at 0 K. Any lower form of its own formula is ignored.", "p-type limit: not settled, since the whole cell rearranged around one form of interstitial As (3+) and As on Na (4+), which might pin first. The structures that did settle put it at −0.08 eV or more, counted from the valence-band top into the gap. Only with the Fermi level at that value would interstitial As (3+) and interstitial Na (+) cost nothing. This is with chemical potentials, counted from the elements at 0 K, of −0.57 eV for Na and −0.49 eV for As.", "In that growth, with the Fermi level at the valence-band top, the formation energies, in the order in which the donors would pin it, are 0.23 eV for interstitial As (3+), 0.08 eV for interstitial Na (+), 0.23 eV for As on Na (2+), 0.59 eV for interstitial As (2+, spin 1/2), 1.33 eV for the As vacancy (3+), 0.48 eV for As on Na (+, spin 1/2), 1.02 eV for the As vacancy (2+, spin 1/2), 2.08 eV for Na on As (2+), 1.30 eV for interstitial As (+), 1.45 eV for the As vacancy (+) and 2.94 eV for Na on As (+, spin 1/2). Where a defect costs more at a greater charge, by these energies it never takes that charge with the Fermi level in the gap. For a lower form of interstitial As (+) there is only a rough estimate from PBEsol, by which it would pin the Fermi level later. Interstitial As (3+) has 3 As at 2.53 to 2.61 Å and 1 Na at 3.00 Å, and one Na atom has moved 2.2 Å away from it.", "n-type limit: −0.93 eV, counted from the conduction-band bottom into the gap, and so inside the band. Only with the Fermi level there would the Na vacancy (−) cost nothing. This is in the growth that favours n-type doping most, with chemical potentials, counted from the elements at 0 K, of 0.00 eV for Na and −2.21 eV for As, in equilibrium with elemental Na.", "In that growth, with the Fermi level at the conduction-band bottom, the formation energies, in the order in which the acceptors would pin it, are 0.93 eV for the Na vacancy (−), 5.94 eV for Na on As (3−, spin 1/2), 2.02 eV for the As vacancy (−), 4.14 eV for Na on As (2−, spin 1), 6.57 eV for interstitial As (3−), 5.25 eV for interstitial As (2−, spin 1/2), 3.05 eV for Na on As (−, spin 1/2) and 3.70 eV for interstitial As (−). Where a defect costs more at a greater charge, by these energies it never takes that charge with the Fermi level in the gap. For the As vacancy (2−), a lower form of interstitial As (−) and As on Na (2−) there is only a rough estimate from PBEsol, by which each would pin the Fermi level later. Around the Na vacancy (−), its 4 nearest As (at first 2.97 to 3.28 Å away) move about 0.1 Å outwards, and its 7 nearest Na (at first 3.04 to 3.28 Å away) move by 0.1 to 0.6 Å inwards.", "Na on As (4+) and Na on As (3+) are left out, since each doesn't hold that charge here, and takes electrons from the valence band or from distant atoms. The As vacancy (3−), As on Na (4−) and Na on As (4−) are left out, since each doesn't hold that charge here, and gives electrons to the conduction band or to distant atoms. Whether a defect holds a charge was tested only in PBEsol or r²SCAN, so a state that is left out might be held with the Fermi level between r²SCAN's band edge and HSE06's. A hole or an electron in a wide orbital that is made of a band's own states is taken to move with that band's edge from r²SCAN to HSE06. The formation energies above include that change, which is −0.37 eV for the As vacancy (−), −0.18 eV for Na on As (2−, spin 1) and −0.18 eV for Na on As (3−, spin 1/2). Far inside a band, a charge state that wasn't calculated can form first. So may one that the defect doesn't hold at the band's edge. Such a limit can therefore be too hopeful, by up to about 1 eV.", "The remaining notes are on the crystal's structure and ground state.", "At its size, the gap in r²SCAN is typically 20 to 40% too narrow, by our tests, and can be under half the real one."]}, "run_times": {"this_property": ["Our DFT code, r²SCAN single point (8 atoms, 75 k-points): 5 s on 4 vCPUs (Intel Xeon).", "Our DFT code, HSE06 single point with band energies (8 atoms, 81 k-points, bands at 1 k-point): 29 s on 16 vCPUs (Intel Xeon).", "Our DFT code, r²SCAN single point with band energies (8 atoms, 144 k-points, bands at 4 k-points): 8 s on 4 vCPUs (Intel Xeon).", "Our DFT code, r²SCAN DFPT Γ-point phonons, permittivity and Born charges with their ground state (8 atoms, 320 k-points, further k-points of its own for the field's response): 54 s on 16 vCPUs (Intel Xeon).", "pydefect, finite-size charge corrections, 97 runs: 1 to 3 s each on 4 vCPUs, summing to 3.5 min.", "Its runs, timed or not, include those on the perfect crystal, and any on an element, but not those behind its hull of competing phases."]}}